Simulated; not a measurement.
{"formula": "Mg8Sn", "space_group": "I4/mmm", "property": "plasma frequency and Fermi velocity", "method": {"name": "r²SCAN", "program": "The DFT code and BoltzTraP2 26.3.1", "known_error": "In our tests on 28 metals, its plasma frequencies missed the measured ones by 13% in the median and were mostly too high, most of all in the magnets Fe and FeSn, at 1.7 and 2.6 times the measured."}, "notes": ["BoltzTraP2 interpolated the bands from 1595 irreducible k-points. The sums over the Fermi surface are at 300 K, without spin–orbit coupling. The plasma frequency is Drude's, unscreened. All electrons are taken to have one mean free path λ, which isn't calculated. Correlations that make electrons heavier are left out."], "values": {"plasma_frequency_eV": 6.59, "rms_fermi_velocity_1e5_m_per_s": 9.93, "resistivity_times_mean_free_path_1e-16_ohm_m2": 11.9, "lowest_plasma_frequency_eV": 6.4, "highest_plasma_frequency_eV": 6.96, "resistivity_times_mean_free_path_along_best_axis_1e-16_ohm_m2": 10.9, "resistivity_times_mean_free_path_along_worst_axis_1e-16_ohm_m2": 12.5}, "structure": {"cell": {"a": 9.582, "c": 4.425}, "sites": [["Mg", "8h", 0.3338, 0.3338, 0], ["Mg", "8i", 0.3334, 0, 0], ["Sn", "2a", 0, 0, 0]], "relaxed_in": "r²SCAN", "starting_structure": "a calculated one from the Alexandria database"}, "ground_state": {"method": "r²SCAN", "program": "dft", "energy_above_hull_meV_per_atom": 44, "magnetic_order": "none"}, "notes_on_the_results": {"notes": ["The plasma frequency is 6.40 eV in the ab plane and 6.96 along c, with a root mean square of 6.59. On their own k-mesh, these sums have 0.38 states per eV and atom at the Fermi level.", "The resistivity times λ is 12.5 × 10⁻¹⁶ Ω m² in the ab plane and 10.9 along c, with a harmonic mean of 11.9."]}, "run_times": {"this_property": ["r²SCAN single point with band energies (9 atoms, 320 k-points, bands at 48 k-points): 14 s on 4 vCPUs (AMD EPYC).", "r²SCAN single point with band energies, 8 runs (9 atoms, 320 k-points): from 7 s (bands at 110 k-points) to 27 s (bands at 1,595 k-points) on 16 vCPUs (AMD EPYC), summing to 1.8 min.", "BoltzTraP2, band interpolation and Boltzmann transport, 5 runs (9 atoms, 6 bands): from 13 s (692 irreducible k-points) to 26 s (1,595 irreducible k-points) on 4 vCPUs (AMD EPYC), summing to 83 s.", "Together these used 35 vCPU-minutes."]}}